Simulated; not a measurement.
{"series": "Core levels after adsorption of the secondary amines on bare Si(100), with buckled dimers (p(2×2))", "what_changes": "the alkyl groups", "about": "These values are gathered from the members' own records, and the series may have further members that aren't given here. A pair of members is compared in the methods that have both. The methods disagree on it if two put it in opposite orders, each by more than any stated margin, and it's otherwise too close to tell if one is within that margin. Signs are counted likewise. A percentage is null where the mean size is within the margin. Agreement between methods doesn't show that they're right.", "quantities": [{"quantity": "N 1s binding energy from the clean face's vacuum level, in eV", "methods_and_checks": ["Plane-wave PAW DFT in VASP 6.6.1, as the difference of total energies with and without a core hole, corrected on a surface for the hole's periodic images. Each functional takes the same structure, which r²SCAN+rVV10 in our DFT code relaxed, mostly from a learned potential's proposal. Each element's binding energies are tied to one measured line, so the functionals' agreement on their size shows little, and it's their changes between members that test them. The runs have a frozen core, and on our test molecules r²SCAN's 2p shifts of Al, Si, P and S were on average 6 to 7% larger than all-electron PySCF's, by up to 0.6 eV, and some metals' were off by as large a share or more. A small shift whose initial- and final-state parts nearly cancel can be off by a larger one. A member with unlike atoms of an element gives the sort that its note names. Unless the quantity names an element, that atom can be of another element from one member to the next, as the one that binds comes first. Outside metals each face has its own zero, its vacuum level, so a change of binding energy between faces includes that of their potentials, and spectra wouldn't show it as it stands. Members can differ in their site and coverage, and their own records have the known errors."], "members": [{"member": "HNMe2", "note": "1s of N in HNMe2, bonded to H and 2 C, and to Si of the surface", "r²SCAN": 406.36, "HSE06": 406.38, "PBEsol": 406.31}, {"member": "HNEtMe", "note": "1s of N in HNEtMe, bonded to H and 2 C, and to Si of the surface", "r²SCAN": 406.2, "HSE06": 406.23, "PBEsol": 406.16}, {"member": "HNEt2", "note": "1s of N in HNEt2, bonded to H and 2 C, and to Si of the surface", "r²SCAN": 406.05, "HSE06": 406.09, "PBEsol": 406.02}], "agreement": {"margin": 0.1, "all methods": {"on_each_member's_sign": {"agree": 3, "disagree": 0}, "on_each_pair's_order": {"agree": 3, "disagree": 0}}, "HSE06 against r²SCAN": {"on_each_member's_sign": {"agree": 3, "disagree": 0}, "on_each_pair's_order": {"agree": 3, "disagree": 0}, "mean_difference": 0.03, "mean_absolute_difference_as_percent_of_the_mean_size": 0.0, "mean_absolute_difference_in_changes_between_members_as_percent_of_their_mean_size": 6.5}, "PBEsol against r²SCAN": {"on_each_member's_sign": {"agree": 3, "disagree": 0}, "on_each_pair's_order": {"agree": 3, "disagree": 0}, "mean_difference": -0.04, "mean_absolute_difference_as_percent_of_the_mean_size": 0.0, "mean_absolute_difference_in_changes_between_members_as_percent_of_their_mean_size": 6.5}}}, {"quantity": "shift of the named atom's line from the free molecule's, in eV", "methods_and_checks": ["Plane-wave PAW DFT in VASP 6.6.1, as the difference of total energies with and without a core hole, corrected on a surface for the hole's periodic images. Each functional takes the same structure, which r²SCAN+rVV10 in our DFT code relaxed, mostly from a learned potential's proposal. Each element's binding energies are tied to one measured line, so the functionals' agreement on their size shows little, and it's their changes between members that test them. The runs have a frozen core, and on our test molecules r²SCAN's 2p shifts of Al, Si, P and S were on average 6 to 7% larger than all-electron PySCF's, by up to 0.6 eV, and some metals' were off by as large a share or more. A small shift whose initial- and final-state parts nearly cancel can be off by a larger one. A member with unlike atoms of an element gives the sort that its note names. Unless the quantity names an element, that atom can be of another element from one member to the next, as the one that binds comes first. Outside metals each face has its own zero, its vacuum level, so a change of binding energy between faces includes that of their potentials, and spectra wouldn't show it as it stands. Members can differ in their site and coverage, and their own records have the known errors."], "members": [{"member": "HNMe2", "note": "1s of N in HNMe2, bonded to H and 2 C, and to Si of the surface; counted from free HNMe2's N bonded to H and 2 C", "r²SCAN": 1.5, "HSE06": 1.5, "PBEsol": 1.35}, {"member": "HNEtMe", "note": "1s of N in HNEtMe, bonded to H and 2 C, and to Si of the surface; counted from free HNEtMe's N bonded to H and 2 C", "r²SCAN": 1.56, "HSE06": 1.57, "PBEsol": 1.41}, {"member": "HNEt2", "note": "1s of N in HNEt2, bonded to H and 2 C, and to Si of the surface; counted from free HNEt2's N bonded to H and 2 C", "r²SCAN": 1.61, "HSE06": 1.62, "PBEsol": 1.48}], "agreement": {"margin": 0.1, "all methods": {"on_each_member's_sign": {"agree": 3, "disagree": 0}, "on_each_pair's_order": {"agree": 1, "disagree": 0, "too_close_to_tell": 2}}, "HSE06 against r²SCAN": {"on_each_member's_sign": {"agree": 3, "disagree": 0}, "on_each_pair's_order": {"agree": 1, "disagree": 0, "too_close_to_tell": 2}, "mean_difference": 0.00667, "mean_absolute_difference_as_percent_of_the_mean_size": 0.4, "mean_absolute_difference_in_changes_between_members_as_percent_of_their_mean_size": null}, "PBEsol against r²SCAN": {"on_each_member's_sign": {"agree": 3, "disagree": 0}, "on_each_pair's_order": {"agree": 1, "disagree": 0, "too_close_to_tell": 2}, "mean_difference": -0.143, "mean_absolute_difference_as_percent_of_the_mean_size": 9.2, "mean_absolute_difference_in_changes_between_members_as_percent_of_their_mean_size": null}}}, {"quantity": "C 1s binding energy from the clean face's vacuum level, in eV", "methods_and_checks": ["Plane-wave PAW DFT in VASP 6.6.1, as the difference of total energies with and without a core hole, corrected on a surface for the hole's periodic images. Each functional takes the same structure, which r²SCAN+rVV10 in our DFT code relaxed, mostly from a learned potential's proposal. Each element's binding energies are tied to one measured line, so the functionals' agreement on their size shows little, and it's their changes between members that test them. The runs have a frozen core, and on our test molecules r²SCAN's 2p shifts of Al, Si, P and S were on average 6 to 7% larger than all-electron PySCF's, by up to 0.6 eV, and some metals' were off by as large a share or more. A small shift whose initial- and final-state parts nearly cancel can be off by a larger one. A member with unlike atoms of an element gives the sort that its note names. Unless the quantity names an element, that atom can be of another element from one member to the next, as the one that binds comes first. Outside metals each face has its own zero, its vacuum level, so a change of binding energy between faces includes that of their potentials, and spectra wouldn't show it as it stands. Members can differ in their site and coverage, and their own records have the known errors."], "members": [{"member": "HNMe2", "note": "1s of C in HNMe2, bonded to 3 H and N", "r²SCAN": 291.51, "HSE06": 291.51, "PBEsol": 291.39}, {"member": "HNEtMe", "note": "1s of C in HNEtMe, bonded to 2 H, N and C", "r²SCAN": 291.49, "HSE06": 291.51, "PBEsol": 291.39}, {"member": "HNEt2", "note": "1s of C in HNEt2, bonded to 2 H, N and C", "r²SCAN": 291.5, "HSE06": 291.53, "PBEsol": 291.4}], "agreement": {"margin": 0.1, "all methods": {"on_each_member's_sign": {"agree": 3, "disagree": 0}, "on_each_pair's_order": {"agree": 0, "disagree": 0, "too_close_to_tell": 3}}, "HSE06 against r²SCAN": {"on_each_member's_sign": {"agree": 3, "disagree": 0}, "on_each_pair's_order": {"agree": 0, "disagree": 0, "too_close_to_tell": 3}, "mean_difference": 0.0167, "mean_absolute_difference_as_percent_of_the_mean_size": 0.0, "mean_absolute_difference_in_changes_between_members_as_percent_of_their_mean_size": null}, "PBEsol against r²SCAN": {"on_each_member's_sign": {"agree": 3, "disagree": 0}, "on_each_pair's_order": {"agree": 0, "disagree": 0, "too_close_to_tell": 3}, "mean_difference": -0.107, "mean_absolute_difference_as_percent_of_the_mean_size": 0.0, "mean_absolute_difference_in_changes_between_members_as_percent_of_their_mean_size": null}}}, {"quantity": "shift from the substrate's own line, of a surface atom that the species has changed, in eV", "methods_and_checks": ["Plane-wave PAW DFT in VASP 6.6.1, as the difference of total energies with and without a core hole, corrected on a surface for the hole's periodic images. Each functional takes the same structure, which r²SCAN+rVV10 in our DFT code relaxed, mostly from a learned potential's proposal. Each element's binding energies are tied to one measured line, so the functionals' agreement on their size shows little, and it's their changes between members that test them. The runs have a frozen core, and on our test molecules r²SCAN's 2p shifts of Al, Si, P and S were on average 6 to 7% larger than all-electron PySCF's, by up to 0.6 eV, and some metals' were off by as large a share or more. A small shift whose initial- and final-state parts nearly cancel can be off by a larger one. A member with unlike atoms of an element gives the sort that its note names. Unless the quantity names an element, that atom can be of another element from one member to the next, as the one that binds comes first. Outside metals each face has its own zero, its vacuum level, so a change of binding energy between faces includes that of their potentials, and spectra wouldn't show it as it stands. Members can differ in their site and coverage, and their own records have the known errors."], "members": [{"member": "HNMe2", "note": "2p3/2 of surface Si bonded to 3 Si, and to N of the species", "r²SCAN": 0.72, "HSE06": 0.74, "PBEsol": 0.67}, {"member": "HNEtMe", "note": "2p3/2 of surface Si bonded to 3 Si, and to N of the species", "r²SCAN": 0.7, "HSE06": 0.72, "PBEsol": 0.65}, {"member": "HNEt2", "note": "2p3/2 of surface Si bonded to 3 Si, and to N of the species", "r²SCAN": 0.7, "HSE06": 0.72, "PBEsol": 0.65}], "agreement": {"margin": 0.1, "all methods": {"on_each_member's_sign": {"agree": 3, "disagree": 0}, "on_each_pair's_order": {"agree": 0, "disagree": 0, "too_close_to_tell": 3}}, "HSE06 against r²SCAN": {"on_each_member's_sign": {"agree": 3, "disagree": 0}, "on_each_pair's_order": {"agree": 0, "disagree": 0, "too_close_to_tell": 3}, "mean_difference": 0.02, "mean_absolute_difference_as_percent_of_the_mean_size": 2.8, "mean_absolute_difference_in_changes_between_members_as_percent_of_their_mean_size": null}, "PBEsol against r²SCAN": {"on_each_member's_sign": {"agree": 3, "disagree": 0}, "on_each_pair's_order": {"agree": 0, "disagree": 0, "too_close_to_tell": 3}, "mean_difference": -0.05, "mean_absolute_difference_as_percent_of_the_mean_size": 7.1, "mean_absolute_difference_in_changes_between_members_as_percent_of_their_mean_size": null}}}]}